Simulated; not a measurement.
{"formula": "Sr3Al2Ge4", "space_group": "C2/m", "property": "Seebeck coefficient against doping and temperature", "of": {"carriers": "electrons"}, "method": {"name": "Boltzmann equation at a constant relaxation time, on HSE06's bands with spin–orbit coupling, as our own script fitted them to its levels and r²SCAN's", "program": "The DFT code and BoltzTraP2 26.3.1", "known_error": "In our tests on five undoped semimetals at 300 K, it had the wrong sign in two, and missed the measured coefficients by 8 to 79 μV/K, while it gave another, Fe₂VAl, a false gap of about 1 eV. In later tests with the DFT code on ScAs and WSi₂, whose bands overlap by over 1 eV, it had the right signs, and missed their small coefficients by up to 7 μV/K. Our only test on a doped crystal whose bands overlap by over 0.1 eV in r²SCAN was Cu₃SbSe₄, which is really a semiconductor, and there it missed measured coefficients by up to 370 μV/K."}, "notes": ["BoltzTraP2 interpolated the bands from 504 k-points that symmetry leaves distinct, and misses further points near the edges by about 2 meV.", "Each mass is that of one parabolic band with as many electrons and the same conductivity or Seebeck coefficient. Those are of the electrons alone, and count the undoped crystal's own among them.", "The values without an axis are for grains of all orientations side by side. In so low a symmetry the axes are the conductivity's principal ones, which are found anew at each doping and temperature.", "While one sign of carrier conducts, the coefficient depends on how the relaxation time changes with energy, and not on its length. The second set of values has scattering in proportion to the density of states, which in doped crystals missed measurements by more, nearly always falling short, and sometimes had the wrong sign. Among undoped semimetals it had the measured sign in CoSi, NbP, NbAs, TaAs and ScAs, but on r²SCAN's bands not in Fe₂VAl.", "Doping only moves the Fermi level in the static crystal's bands, which is crude at 10²¹ per cm³. Phonon drag and polarons are left out, and whether the crystal can be so doped or so heated isn't calculated."], "caution": "Some of these results are doubtful; see the notes after them.", "structure": {"cell": {"a": 12.732, "b": 4.176, "c": 8.881, "beta": 110.5}, "sites": [["Sr", "2a", 0, 0, 0], ["Sr", "4i", 0.3951, 0, 0.3137], ["Al", "4i", 0.2946, 0, 0.6492], ["Ge", "4i", 0.1077, 0, 0.3912], ["Ge", "4i", 0.2882, 0, 0.9444]], "relaxed_in": "r²SCAN", "starting_structure": "a calculated one from the Materials Project"}, "values": {"net_doping_per_cm3": [1e+18, 1e+19, 1e+20, 1e+21], "seebeck_coefficient_microvolt_per_K": {"300 K": [-2, -36, -55, -44], "600 K": [-10, -31, -95, -75], "900 K": [-18, -31, -110, -99]}, "seebeck_coefficient_with_scattering_by_density_of_states_microvolt_per_K": {"300 K": [11, -2, -32, -4], "600 K": [-11, -17, -44, 21], "900 K": [-22, -25, -39, 21]}, "seebeck_coefficient_by_axis_microvolt_per_K": {"best conducting": {"300 K": [-3, -37, -64, -42], "600 K": [-50, -68, -108, -74], "900 K": [-80, -90, -134, -99]}, "second": {"300 K": [26, -11, -53, -40], "600 K": [67, 44, -90, -69], "900 K": [86, 72, -84, -93]}, "third": {"300 K": [-60, -77, -24, -56], "600 K": [-56, -68, -54, -89], "900 K": [-57, -64, -69, -108]}}, "conductivity_over_relaxation_time_1e18_per_ohm_m_s": {"300 K": [3.1, 3.3, 10, 64], "600 K": [5.2, 5.3, 10, 62], "900 K": [8.1, 8.2, 11, 59]}, "conductivity_over_relaxation_time_by_axis_1e18_per_ohm_m_s": {"best conducting": {"300 K": [4.7, 4.8, 18, 110], "600 K": [7.6, 8.0, 18, 110], "900 K": [12, 12, 20, 110]}, "second": {"300 K": [3.2, 3.2, 8.3, 46], "600 K": [5.5, 5.3, 8.2, 44], "900 K": [8.5, 8.3, 9.0, 41]}, "third": {"300 K": [1.4, 1.7, 4.9, 35], "600 K": [2.5, 2.7, 4.7, 33], "900 K": [4.0, 4.1, 5.6, 30]}}, "undoped_seebeck_coefficient_microvolt_per_K": {"300 K": 2, "600 K": -7, "900 K": -16}, "undoped_seebeck_coefficient_with_scattering_by_density_of_states_microvolt_per_K": {"300 K": 13, "600 K": -11, "900 K": -22}, "undoped_seebeck_coefficient_by_axis_microvolt_per_K": {"best conducting": {"300 K": 1, "600 K": -48, "900 K": -79}, "second": {"300 K": 30, "600 K": 69, "900 K": 87}, "third": {"300 K": -58, "600 K": -55, "900 K": -56}}, "undoped_conductivity_over_relaxation_time_1e18_per_ohm_m_s": {"300 K": 3.1, "600 K": 5.2, "900 K": 8.1}, "undoped_conductivity_over_relaxation_time_by_axis_1e18_per_ohm_m_s": {"best conducting": {"300 K": 4.7, "600 K": 7.6, "900 K": 12}, "second": {"300 K": 3.2, "600 K": 5.6, "900 K": 8.6}, "third": {"300 K": 1.4, "600 K": 2.5, "900 K": 4.0}}, "undoped_carriers_of_each_sign_per_cm3": {"300 K": 9.3e+18, "600 K": 2.2e+19, "900 K": 4.4e+19}, "fermi_level_above_the_conduction_band_bottom_eV": {"300 K": [0.03, 0.05, 0.18, 0.5], "600 K": [0.03, 0.05, 0.16, 0.49], "900 K": [0.04, 0.05, 0.14, 0.46]}, "conductivity_mass_in_electron_masses": {"300 K": [0.2, 0.21, 0.27, 0.44], "600 K": [0.24, 0.25, 0.29, 0.45], "900 K": [0.29, 0.29, 0.32, 0.48]}, "seebeck_mass_in_electron_masses": {"300 K": [0.36, 0.37, 0.41, 1.5], "600 K": [0.4, 0.41, 0.44, 1.3], "900 K": [0.48, 0.49, 0.54, 1.2]}, "highest_power_factor_over_relaxation_time_1e10_W_per_m_K2_s": {"300 K": 12, "600 K": 35, "900 K": 58}, "doping_at_that_power_factor_per_cm3": {"300 K": 1e+21, "600 K": 1e+21, "900 K": 1e+21}, "seebeck_coefficient_at_that_power_factor_microvolt_per_K": {"300 K": -44, "600 K": -75, "900 K": -99}, "with_a_coefficient_of_at_least_100_microvolt_per_K": {"highest_power_factor_over_relaxation_time_1e10_W_per_m_K2_s": {"900 K": 58}, "doping_at_that_power_factor_per_cm3": {"900 K": 1e+21}, "seebeck_coefficient_at_that_power_factor_microvolt_per_K": {"900 K": -100}}, "overlap_of_these_bands_eV": 0.09}, "ground_state": {"method": "r²SCAN", "program": "dft", "energy_above_hull_meV_per_atom": 0, "magnetic_order": "none"}, "notes_on_the_results": {"notes": ["The bands are r²SCAN's, corrected by a fit to HSE06's own levels at 62 k-points. Near the edges the fit misses a point that is left out of it by about 10 meV, on average.", "The bands have an overlap of 0.09 eV, against an overlap of 0.11 eV in r²SCAN with spin–orbit coupling. A narrow gap or an overlap can change much with the method, and these results with it. HSE06 was made self-consistent on a thin k-mesh, which can widen a narrow gap by about 0.05 eV.", "Within 0.3 eV of their bottom, the conduction bands have minima at a point near k = (0.77, 0, −0.02) (2 valleys). Here k is in the reciprocal axes of the conventional cell. Valleys with a barrier of under 15 meV between them count as one.", "If the real crystal has a gap, even HSE06 may leave it too narrow or closed, since the structure was relaxed without one, which can move the bonds that set it.", "The undoped crystal's own electrons and holes change the coefficient by 10 μV/K or more up to 10¹⁹ per cm³ at 300 K, up to 10²⁰ at 600 K and up to 10²⁰ at 900 K, and the second set's often at heavier doping and lower temperature too. Those values hang on the overlap, and on giving electrons and holes the same relaxation time.", "The undoped values hang on the overlap, and the coefficient above all on the assumption that electrons and holes have the same relaxation time.", "The highest power factor is sought among the dopings of 10¹⁷ to 10²¹ per cm³ that give the coefficient the carriers' own sign, and leave the Fermi level within 0.5 eV of the overlap. At 300, 600 and 900 K it is still rising at one of those limits. At 300, 600 and 900 K its coefficient is under 100 μV/K in size, so the carriers' own conduction of heat would leave a poor thermoelectric.", "The remaining notes are on the crystal's structure and ground state.", "The ground state's bands, in r²SCAN, touch or overlap only slightly, and that functional can close a real gap."]}, "run_times": {"this_property": ["r²SCAN+SOC single point with band energies, 8 runs (9 atoms, 108 k-points): from 16 s (bands at 22 k-points) to 36 s (bands at 113 k-points) on 16 vCPUs (AMD EPYC), summing to 3.5 min.", "Gaussian-process model of a hybrid's correction to the bands, 4 runs: 2 s each on 4 vCPUs (AMD EPYC), summing to 8 s.", "HSE06+SOC single point with band energies, 3 runs (9 atoms, 20 k-points, light settings): from 88 s to 2.5 min (both of those: bands at 16 k-points) on 16 vCPUs (AMD EPYC), summing to 6.0 min.", "BoltzTraP2, band interpolation and Boltzmann transport (9 atoms, 7 bands, 504 irreducible k-points): 35 s on 4 vCPUs (AMD EPYC).", "BoltzTraP2, band interpolation and search for valleys (9 atoms, 7 bands, 504 irreducible k-points): 30 s on 4 vCPUs (AMD EPYC).", "Together these used 2.6 vCPU-hours."]}}